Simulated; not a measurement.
{"fragment": "CH3CH2CH2C", "formula": "C4H7", "face": "NbSi₂(10-12)", "about": "Part of a network of reactions for the thermal atomic layer deposition of NbSi2 on itself. The slab was cut from the crystal at rev-vdW-DF2's lattice (a = 4.810, c = 6.607 Å), and is 7.6 Å thick, with its lowest 52% of atoms held and Si outermost. In rev-vdW-DF2 it had the lowest surface energy, by only 1 to 3%, of 24 endings of 6 low-index faces that aren't polar, each in its smallest cell, at chemical potentials midway between those of the film's equilibria with its two neighbouring solids. In rev-vdW-DF2's tests of this slab with Cl, CO and an adatom, a finer k-mesh than the energies' moved an energy of adsorption by up to 0.006 eV (0.5%), a wider cell (where the site was the same) by 0.01 eV (1.0%), and more held layers by 0.03 eV (2.5%), where the percentages are of those energies' mean size.", "method": "Plane-wave PAW DFT. rev-vdW-DF2 made the structures and vibrations, from starts that learned potentials proposed, and r²SCAN+rVV10, optB88-vdW and RPBE are single points on those structures. optB88-vdW is close kin to rev-vdW-DF2, so their agreement shows little, and RPBE has no dispersion, so it binds large fragments too weakly. A star marks what is adsorbed. Each fragment is alone in its cell on a clean face, where a film that grows is crowded and rough. Energies are electronic, with no zero-point energy unless they say so. The slab is Nb27Si60, with its lowest 45 atoms held, in a cell of 1.53 nm² by 25 Å, with a dipole correction. Its k-mesh is 2×2 shifted for structures and 3×3 shifted for energies, which are extrapolated from a Gaussian smearing of 0.2 eV. Each energy had a search for lower electronic states. rev-vdW-DF2's also tested for a magnet, and the other methods have spin only where it found one. Free molecules and solids were relaxed in rev-vdW-DF2 too, in cells and meshes of their own, and each method has one cutoff for them and the slab. Atoms count as bonded within 1.22 times the sum of their covalent radii plus 0.1 Å, and hollows of different stacking aren't told apart. Wavenumbers are with the slab held still, so by the reduced mass the stretch of a bond to one of its atoms is too low, by up to about half where that atom is much the lighter.", "search": "The learned potential PET-MAD relaxed 112 starts, which were made by docking it at random sites. It then tried 64 changes to the lowest. Another learned potential relaxed 144 more starts. DFT relaxed 5 of the proposed structures.", "known_errors": ["Against 9 binding energies of H, O and small molecules on Ru, Rh and Ir, derived from measurements, the mean absolute error was 0.33 eV (29% of the mean size) in rev-vdW-DF2, 0.49 (43%) in r²SCAN+rVV10, 0.33 (29%) in optB88-vdW and 0.29 (25%) in RPBE. In rev-vdW-DF2, all of them were too strong. RPBE's error is mostly that of NH₃ and two alkanes, which it binds too weakly or not at all. In rev-vdW-DF2, 7 differences between them of over 0.2 eV (0.61 on average) were 25% off, and 100% had the right sign. So rev-vdW-DF2 missed our pass mark (0.2 eV and 25%, with differences under 50% off and 85% right in sign). Trends between faces are barely tested. No measured case had a halogen, a precursor or a large ligand, or was on Mo or a compound.", "A random 75 early fragments were searched again, about three times as hard and from another seed. In rev-vdW-DF2 that found a state over 0.1 eV lower (3% of a mean formation energy) in 6 of them, by at most 0.8 eV. The larger ones among them had had about 50 to 65 starts on PET-MAD, where later ones have 112."], "first_starts_that_became_something_else_on_PET-MAD": {"CH3CH2CCH* + H*": 1, "CH3CH2CHCH*": 1}, "formation_energy_eV": {"reaction": "4 CH4(g) → CH3CH2CH2C* + 4.5 H2(g)", "rev-vdW-DF2": 2.43, "r²SCAN+rVV10": 2.78, "optB88-vdW": 2.38, "RPBE": 3.61, "range": "1.23 eV, 44% of their mean size (0.40 eV without RPBE)", "signs": "agree"}, "in_rev-vdW-DF2": {"bonded": "C to 1 Nb and 2 Si", "bonds_to_the_slab_Å": {"C1–Si(s)": [1.84, 1.89], "C1–Nb(s)": [2.31]}, "own_bonds_Å": {"C1–C2": 1.52, "C2–C5": 1.53, "C5–C8": 1.53}, "bader_charge_e": -1.63, "bader_charges_e": {"C1": -1.69, "C2": 0.06, "C5": 0.06, "C8": 0.03}, "work_function_eV": {"clean": 4.98, "with_it": 4.78}, "d_band_centre_of_the_bonded_atoms_when_clean_eV": 0.59, "largest_move_of_a_slab_atom_Å": 0.53, "wavenumbers_cm-1": "31 46 82 179 193 245 254 406 544 621 728 857 869 1015 1051 1069 1078 1213 1245 1273 1314 1364 1412 1432 1448 1454 2869 2901 2909 2938 2942 3000 3012", "poses_and_their_eV_above_it_on_the_structures_mesh": [["C to 1 Nb and 2 Si", 0.0], ["C to 2 Nb and 1 Si", 0.18]], "structure_Å": "C1 0.00 0.00 0.34; C2 0.53 -0.40 1.71; H3 -0.01 -1.29 2.07; H4 1.59 -0.72 1.60; C5 0.45 0.71 2.76; H6 1.01 1.59 2.38; H7 -0.60 1.03 2.86; C8 1.02 0.28 4.11; H9 0.46 -0.58 4.51; H10 0.96 1.09 4.84; H11 2.07 -0.02 4.02; Nb(s) -0.15 -1.32 -1.55; Si(s) 0.79 1.33 -0.66; Si(s) -1.87 0.01 0.07"}, "run_times": ["a search for a fragment's poses with the learned potential PET-MAD (98 atoms): 586 s on 16 vCPUs (Intel Xeon).", "relaxations with a learned potential, and not DFT (98 atoms): 32 s on one shared H100.", "rev-vdW-DF2 relaxation of a slab, 6 runs (87 to 98 atoms): 33 to 278 s each on 16 vCPUs (AMD EPYC, Intel Xeon).", "rev-vdW-DF2 single point on a slab, with a search for lower electronic states, 3 runs (87 to 98 atoms): 16 to 245 s each on 16 vCPUs (AMD EPYC).", "r²SCAN+rVV10 single point on a slab, with a search for lower electronic states, 2 runs (87 to 98 atoms): 89 to 221 s each on 16 vCPUs (AMD EPYC, Intel Xeon).", "optB88-vdW single point on a slab, with a search for lower electronic states, 2 runs (87 to 98 atoms): 48 to 187 s each on 16 vCPUs (AMD EPYC, Intel Xeon).", "RPBE single point on a slab, with a search for lower electronic states, 2 runs (87 to 98 atoms): 24 to 52 s each on 16 vCPUs (AMD EPYC, Intel Xeon).", "rev-vdW-DF2 force constants of an adsorbate by finite differences in the DFT code, 2 runs (98 atoms): 493 to 839 s each on 16 vCPUs (AMD EPYC, Intel Xeon)."]}